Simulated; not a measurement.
{"formula": "Ir2GaAl", "space_group": "P4/mmm", "property": "electron–phonon coupling and superconductivity", "method": {"name": "Harmonic phonons and their coupling to the electrons by linear response in PBEsol, with spin–orbit coupling, and then the isotropic Eliashberg equations, with an assumed μ* of 0.13, the conventional value (arXiv:cond-mat/9604124), which we take at the phonons' root mean square energy", "program": "dft", "known_error": "In our tests on 11 heavy superconductors it gave 0.4 to 3.4 times the measured transition temperatures, and typically 0.8 times."}, "notes": ["The mesh of phonons stands for a supercell 12 Å wide. The electrons' smearing of 0.4 eV, with which the phonons were calculated, can hide a weak charge-density wave. For the sums over the Fermi surface, the phonons and their coupling were interpolated onto a much denser mesh.", "A transition temperature of zero means that none was found down to 0.1 K.", "It's in PBEsol since we don't run r²SCAN's linear response with spin–orbit coupling."], "caution": "Some of these results are doubtful; see the notes after them.", "structure": {"cell": {"a": 3.009, "c": 6.017}, "sites": [["Ir", "2g", 0, 0, 0.2522], ["Ga", "1c", 0.5, 0.5, 0], ["Al", "1d", 0.5, 0.5, 0.5]], "relaxed_in": "r²SCAN", "starting_structure": "a calculated one from the Alexandria database"}, "values": {"electron_phonon_coupling_lambda": 0.19, "lambda_by_the_element_that_moves": {"Ir": 0.16, "Ga": 0.02, "Al": 0.01}, "three_lowest_branches_share_of_lambda_percent": 71, "most_strongly_coupled_share_of_the_zone_that_gives_half_of_lambda_percent": 21, "superconducting_temperature_K": 0.0, "superconducting_temperature_at_other_mu_star_K": {"0.10": 0, "0.16": 0}, "superconducting_temperature_anisotropic_K": 0.0, "sommerfeld_coefficient_with_phonon_enhancement_mJ_per_K2_per_mol_of_formula_units": 2.8, "states_of_both_spins_at_fermi_level_per_eV_per_atom": 0.25, "plasma_energy_eV": 4.3, "root_mean_square_fermi_speed_1e6_m_per_s": 0.63, "coupling_weighted_logarithmic_mean_phonon_energy_meV": 9.5, "coupling_weighted_root_mean_square_phonon_energy_meV": 15, "lambda_times_mean_square_phonon_energy_meV2": 42, "phonon_energy_below_which_half_of_lambda_lies_meV": 12, "highest_phonon_energy_meV": 47}, "ground_state": {"method": "r²SCAN", "program": "dft", "energy_above_hull_meV_per_atom": 11, "magnetic_order": "none"}, "notes_on_the_results": {"notes": ["The values aren't for the structure given, but for the one to which it relaxes again in PBEsol without spin–orbit coupling, where its volume is 0.5% smaller.", "With an eighth of the points on the mesh for the Fermi surface, λ comes out 5% lower. The full mesh's density of states is within 3% of the converged one. The phonons' own mesh wasn't refined."]}, "run_times": {"this_property": ["PBEsol single point (4 atoms, 192 k-points): 4 s on 4 vCPUs (Intel Xeon).", "PBEsol relaxation, 2 runs (4 atoms): 11 s (648 k-points, 4 steps) and 25 s (3,872 k-points, 5 steps) on 4 vCPUs (Intel Xeon).", "PBEsol+SOC DFPT electron–phonon coupling with its ground state, Boltzmann resistivity and Eliashberg equations (4 atoms, 864 k-points, 32-point q-mesh, 10,976-point fine k- and q-mesh): 16 min on 60 vCPUs (Intel Xeon).", "Together these used 16 vCPU-hours."]}}